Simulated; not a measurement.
{"formula": "Cs3Ag2PbBr9", "space_group": "P-3m1", "property": "Bader charges", "method": {"name": "r²SCAN+rVV10, with Bader's analysis of the density", "program": "our DFT code", "known_error": "In our tests on over 100 crystals, our DFT code's and VASP's mean charges of an element differed by 0.01 e in the median, and by about 0.3 e at most, in perchlorates, where our DFT code's match a calculation with all the electrons."}, "notes": ["A Bader charge is not an oxidation state: in a salt it's usually smaller, and in an alloy it also counts how the atoms share the space.", "Our own script averages the atoms' charges, and gives any maximum of the density on a bond between two like atoms of a non-metal or metalloid to those atoms.", "Electrons between the atoms, as in an electride, count as an atom's unless the density has a maximum there.", "The values leave out spin–orbit coupling."], "caution": "The crystal's structure or ground state is in some doubt; see the notes after the results.", "structure": {"cell": {"a": 7.783, "c": 9.57}, "sites": [["Cs", "1a", 0, 0, 0], ["Cs", "2d", "1/3", "2/3", 0.3233], ["Ag", "2d", "1/3", "2/3", 0.8446], ["Pb", "1b", 0, 0, 0.5], ["Br", "3e", 0.5, 0, 0], ["Br", "6i", 0.1722, 0.8278, 0.6712]], "relaxed_in": "r²SCAN+rVV10", "starting_structure": "a calculated one from the Alexandria database"}, "values": {"mean_charges_e": {"Cs": 0.87, "Ag": 0.63, "Pb": 1.23, "Br": -0.56}, "mean_basin_volumes_Å3": {"Cs": 39.2, "Ag": 17.4, "Pb": 21.5, "Br": 36.5}}, "ground_state": {"method": "r²SCAN+rVV10", "program": "our DFT code", "energy_above_hull_meV_per_atom": 18, "magnetic_order": "none"}, "notes_on_the_results": {"notes": ["The remaining notes are on the crystal's structure and ground state.", "The ground state's Fermi level lies about 0.9 eV below a gap of about 2.0 eV, with 2 holes between them for every 15 atoms.", "In our runs, under 1% of the halogen-rich crystals that began from a measured structure were metals without moments. So the real crystal may distort, split its valences or take moments, and have a gap, though HSE06 seldom opened one in such a metal's own structure."]}, "run_times": {"this_property": ["Our DFT code, r²SCAN+rVV10 single point with Bader charges (15 atoms, 243 k-points): 23 s on 16 vCPUs (Intel Xeon)."]}}